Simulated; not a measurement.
{"property": "hyperfine couplings of a paramagnetic defect, as ESR and ENDOR would see them", "host": "monoclinic ZrO₂", "formula": "ZrO2", "defect": "N on a site of O next to Si on a site of Zr", "symbol": "N_O–Si_Zr", "charge": 2, "spin_S": "1/2", "lies_on": "site 2 of O's 2 kinds (3 Zr at a mean 2.09 Å in the crystal)", "method": "Every coupling is calculated by DFT, and not measured, in the plane-wave PAW program VASP 6.6.1 (a patched build), with the tensors as in Szász, Hornos, Marsman and Gali (Phys. Rev. B 88, 075202). Each is under its method's name: the screened hybrid HSE06; DD-PBE0, an unscreened hybrid with a share of 1/ε∞ = 0.206 of exact exchange (with ε∞ from r²SCAN in our DFT code); the meta-GGA r²SCAN; or the GGA PBEsol. With less exact exchange a trapped carrier tends to spread further. The cell has 144 sites, on r²SCAN's lattice from our DFT code, with the Γ point alone, a cutoff of 400 eV and the PAW files N, O, Si_GW and Zr_sv_GW. The starting structure and the spin came from an earlier search over sites, shapes and spins, in r²SCAN and HSE06 in our DFT code. HSE06 relaxed it at that spin, aiming at forces under 0.05 eV/Å. Each method was then made self-consistent at that one structure and spin, from HSE06's orbitals. The contact term includes VASP's perturbative term for the core's polarisation at N and O, which VASP finds with a GGA's potential in every method. It leaves out the frozen core's polarisation at Si and Zr. The calculation is scalar-relativistic, with no spin–orbit coupling, and so has no g shift and no orbital term. It has no vibrations either. Nuclear spins, moments and abundances are from EasySpin's table, after Stone (IAEA INDC(NDS)-0658 and 0650).", "lab_check": "For nuclei other than transition-metal guests' own, the method passed its check against 73 measured couplings of 45 centres: HSE06's median error in a coupling's size was 7%, with 65 within 30%. DD-PBE0's was 7%, r²SCAN's 10% and PBEsol's 19%. HSE06's median error in 16 measured quadrupole couplings' sizes was 8%, and 58 of 71 centres had the point group of their source's model. Signs weren't checked, and many of the measured values were read from abstracts or from others' tables. Another 8 measured centres have no finished calculation.", "known_error": "In tests in HSE06 on a few centres, the largest coupling of the atom with the most spin changed by up to 7% in a cell twice as large (5 centres, in SiC, AlN, Si₃N₄ and HfO₂), by up to 3% with a higher cutoff and finer grids (9 centres), and by under 1% when relaxed further (10). In the first two of those tests, weaker couplings changed by up to 11% and 6%. All of those were at the Γ point. For five more centres in smaller cells of InGaZnO₄, In₂O₃ and ZnO, three of them at a mean-value point, the higher cutoff and finer grids changed none by over 4%. In narrower gaps the spin reaches further, and the errors are larger: for Se⁺ in Si, in PBEsol, 512 sites on a mesh changed the nearest Si's coupling by about 20%, and a weaker one by over a factor of two. Each PAW file was tested on a few small radicals or free ions, against all-electron X2C in PySCF in the same functional, with the coupling's operator by our own code. Each isotope below has VASP's error in a for the worst test with s-like spin, and for the worst with pure p or d spin, whose a comes from polarisation alone, where there was such a test. Those errors are percentages of the all-electron HSE06 value, and a positive one lies on the side away from zero. With p or d spin, much of r²SCAN's and PBEsol's difference from HSE06 in a is this error in the core's treatment, so b and the atoms' spins compare the functionals more fairly. The field gradients weren't tested in that way. Quadrupole couplings of B, Zn, Ga, Ge and In may be somewhat off. Searching 61 defects again, with three times the random moves, found a lower state at 7 of their 183 stable charges (4%).", "definitions": "Couplings are for H = S·A·I, with the state's whole spin S, and include the sign of the isotope's magnetic moment. The isotropic part a is the contact term. The axial part b is half of the dipolar principal value of largest size, so an axial tensor has a + 2b along its axis and a − b across it. At g = 2, 28.0 MHz splits a line by 1 mT. Vzz is the electric field gradient's principal value of largest size, and η is |Vxx − Vyy|/|Vzz|. In the methods other than HSE06, b and Vzz are from the principal values whose axes lie nearest to HSE06's. An atom's spin is the net spin, in electrons, of all the space that is nearer to it than to any other atom, so a vacancy's is shared among its neighbours. The parts by angular momentum are those within its PAW sphere, which misses much of a diffuse orbital and can take in some of a neighbour's. Places are in Å from the defect's middle. They and the axes are in the Cartesian frame of the primitive cell below. A small v is a vacancy.", "notes": ["A small a of Zr is rough, and wasn't used in finding the point group. The couplings were calculated with VASP's fine grid doubled. "], "structure_in_HSE06": {"in_words": "One N lies between the sites, with 1 O at 1.36 Å, 1 Si at 1.84 Å and 1 Zr at 2.24 Å. One Si lies 0.60 Å from a 7-fold site of Zr, with 4 O at 1.71 to 1.79 Å and 1 N at 1.84 Å. A 3-fold site of O is empty, 1.34 Å from the N and 2.56 Å from the Si. Those two atoms are 1.84 Å apart.", "atoms_as_element_x_y_z_spin": ["N 0.09 -0.07 0.63 0.74", "Si -1.04 -0.70 -0.66 0.00", "O 0.04 -0.92 1.69 0.18", "O 0.25 -1.75 -1.04 0.04", "O -1.45 0.78 -1.44 0.00", "O -2.11 -1.40 0.49 0.00", "O -1.95 -1.49 -1.98 0.00", "Zr 1.80 0.14 2.07 -0.01", "Zr 2.26 2.43 -0.79 0.00", "O 3.05 1.27 0.85 0.00", "O 1.32 1.47 -2.41 0.00", "O -2.07 1.40 1.11 0.02", "O 0.53 1.61 2.69 0.01", "O 0.43 3.30 -0.92 0.00", "O 2.76 -1.43 0.72 0.00"]}, "spin_on_all_atoms_by_element": {"HSE06": {"N": 0.74, "O": 0.26, "Si": 0.0, "Zr": 0.0}, "DD-PBE0": {"N": 0.73, "O": 0.27, "Si": 0.0, "Zr": 0.0}, "r²SCAN": {"N": 0.73, "O": 0.27, "Si": 0.0, "Zr": 0.01}, "PBEsol": {"N": 0.67, "O": 0.31, "Si": 0.0, "Zr": 0.02}}, "isotopes": {"¹⁴N": {"I": "1", "γ/2π_MHz/T": 3.078, "Q_barn": 0.02044, "natural_abundance_percent": 99.632, "tests_on_radicals": {"with s-like spin": {"all_electron_a_in_HSE06_MHz": 127, "VASP's_error_percent": {"HSE06": 2, "r²SCAN": 13, "PBEsol": 5}}, "with pure p spin": {"all_electron_a_in_HSE06_MHz": 26.2, "VASP's_error_percent": {"HSE06": 6, "r²SCAN": 67, "PBEsol": 22}}, "VASP's_error_in_b_in_HSE06_percent": 3}}, "²⁹Si": {"I": "1/2", "γ/2π_MHz/T": -8.465, "natural_abundance_percent": 4.6832, "tests_on_radicals": {"with s-like spin": {"all_electron_a_in_HSE06_MHz": -416, "VASP's_error_percent": {"HSE06": 1, "r²SCAN": -5, "PBEsol": 2}}, "with pure p spin": {"all_electron_a_in_HSE06_MHz": -145, "VASP's_error_percent": {"HSE06": 3, "r²SCAN": -15, "PBEsol": 8}}, "VASP's_error_in_b_in_HSE06_percent": -1}}, "¹⁷O": {"I": "5/2", "γ/2π_MHz/T": -5.774, "Q_barn": -0.0256, "natural_abundance_percent": 0.038, "tests_on_radicals": {"with s-like spin": {"all_electron_a_in_HSE06_MHz": -275, "VASP's_error_percent": {"HSE06": 3, "r²SCAN": 15, "PBEsol": 6}}, "with pure p spin": {"all_electron_a_in_HSE06_MHz": -58.8, "VASP's_error_percent": {"HSE06": 5, "r²SCAN": 69, "PBEsol": 19}}, "VASP's_error_in_b_in_HSE06_percent": 2}}, "⁹¹Zr": {"I": "5/2", "γ/2π_MHz/T": -3.975, "Q_barn": -0.176, "natural_abundance_percent": 11.22, "tests_on_radicals": {"with pure d spin": {"all_electron_a_in_HSE06_MHz": 241, "VASP's_error_percent": {"HSE06": 16, "r²SCAN": 58}}, "with s-like spin": {"all_electron_a_in_HSE06_MHz": -255, "VASP's_error_percent": {"HSE06": -12, "r²SCAN": -9, "PBEsol": -10}}, "VASP's_error_in_b_in_HSE06_percent": 0}}}, "about_the_shells": "No symmetry was imposed on the runs. The approximate point group has those of the crystal's operations that keep the nearby atoms within 0.07 Å (0.2 Å in a flexible network, if its bonds match), and the main spins and their couplings within 15%, in HSE06 or on a mesh if one was run. Spins and tensors are averaged over it, since the supercell and its k-point often have less symmetry than the defect. Where they split like nuclei by more than that, the group found is too low. A shell is the nuclei of one element that lie about as far from the defect's middle and whose principal values match within about 5% of the largest, by symmetry or by chance. Its values are their mean, and its place, neighbours and axis are those of one of them. Only the defect's own atoms, those with the most spin and the most strongly coupled are given, and none that lies nearly as close to the defect's image in the next cell. The values are for one frozen structure, whose spin can be gathered on fewer atoms than ESR finds. A real centre that hops or tunnels between like distortions shows their average, and one on another of the host's sites may differ.", "approximate_point_group": "C1", "shells": [{"nucleus": "¹⁴N", "count": 1, "role": "the defect's own and the one with the most spin in HSE06", "place_Å": "0.09 -0.07 0.63", "neighbours": "1 O at 1.36 Å, 1 Si at 1.84 Å and 1 Zr at 2.24 Å", "spin_on_each_atom": {"HSE06": 0.741, "DD-PBE0": 0.731, "r²SCAN": 0.731, "PBEsol": 0.67}, "spin_in_its_sphere_in_HSE06": {"s": 0.023, "p": 0.518}, "isotropic_a_MHz": {"HSE06": 38.1, "DD-PBE0": 35.4, "r²SCAN": 60.6, "PBEsol": 24.3}, "core's_part_of_a_in_HSE06_MHz": -40.9, "axial_b_MHz": {"HSE06": 40.7, "DD-PBE0": 40.3, "r²SCAN": 41.2, "PBEsol": 36.3}, "principal_values_in_HSE06_MHz": [120, -3.85, -1.4], "axis_of_b_in_HSE06": "-0.58 0.67 0.47", "quadrupole_coupling_eQVzz/h_MHz": {"HSE06": -5.07, "DD-PBE0": -5.03, "r²SCAN": -5.11, "PBEsol": -4.65}, "η_in_HSE06": 0.95}, {"nucleus": "²⁹Si", "count": 1, "role": "the defect's own", "place_Å": "-1.04 -0.70 -0.66", "from_the_nearest_atom_with_the_most_spin_Å": 1.84, "neighbours": "4 O at 1.71 to 1.79 Å and 1 N at 1.84 Å", "spin_on_each_atom": {"HSE06": -0.002, "DD-PBE0": -0.002, "r²SCAN": -0.004, "PBEsol": 0.0}, "spin_in_its_sphere_in_HSE06": {"s": -0.003, "p": -0.005, "d": 0.001}, "isotropic_a_MHz": {"HSE06": 23.7, "DD-PBE0": 22.7, "r²SCAN": 24.7, "PBEsol": 19.7}, "axial_b_MHz": {"HSE06": -0.74, "DD-PBE0": -0.77, "r²SCAN": -0.63, "PBEsol": -0.86}, "principal_values_in_HSE06_MHz": [24.8, 24.1, 22.2], "axis_of_b_in_HSE06": "0.80 -0.07 0.60"}, {"nucleus": "¹⁷O", "count": 1, "place_Å": "0.04 -0.92 1.69", "from_the_nearest_atom_with_the_most_spin_Å": 1.36, "neighbours": "1 N at 1.36 Å and 2 Zr at 2.08 to 2.20 Å", "spin_on_each_atom": {"HSE06": 0.175, "DD-PBE0": 0.178, "r²SCAN": 0.172, "PBEsol": 0.191}, "spin_in_its_sphere_in_HSE06": {"s": 0.003, "p": 0.132}, "isotropic_a_MHz": {"HSE06": -18.9, "DD-PBE0": -17.0, "r²SCAN": -29.4, "PBEsol": -7.51}, "core's_part_of_a_in_HSE06_MHz": 24.8, "axial_b_MHz": {"HSE06": -31.8, "DD-PBE0": -31.9, "r²SCAN": -30.2, "PBEsol": -32.0}, "principal_values_in_HSE06_MHz": [-82.5, 14.8, 11.0], "axis_of_b_in_HSE06": "-0.56 0.67 0.49", "quadrupole_coupling_eQVzz/h_MHz": {"HSE06": -10.7, "DD-PBE0": -10.6, "r²SCAN": -10.7, "PBEsol": -9.89}, "η_in_HSE06": 0.16}, {"nucleus": "¹⁷O", "count": 1, "place_Å": "0.25 -1.75 -1.04", "from_the_nearest_atom_with_the_most_spin_Å": 2.38, "neighbours": "1 Si at 1.71 Å and 2 Zr at 2.16 to 2.21 Å", "spin_on_each_atom": {"HSE06": 0.039, "DD-PBE0": 0.04, "r²SCAN": 0.043, "PBEsol": 0.049}, "spin_in_its_sphere_in_HSE06": {"s": 0.003, "p": 0.031}, "isotropic_a_MHz": {"HSE06": -23.4, "DD-PBE0": -23.1, "r²SCAN": -25.7, "PBEsol": -22.3}, "core's_part_of_a_in_HSE06_MHz": 5.02, "axial_b_MHz": {"HSE06": -6.75, "DD-PBE0": -6.86, "r²SCAN": -7.43, "PBEsol": -7.66}, "principal_values_in_HSE06_MHz": [-36.9, -16.9, -16.4], "axis_of_b_in_HSE06": "0.14 0.82 0.55", "quadrupole_coupling_eQVzz/h_MHz": {"HSE06": -3.74, "DD-PBE0": -3.7, "r²SCAN": -3.54, "PBEsol": -3.41}, "η_in_HSE06": 0.23}, {"nucleus": "¹⁷O", "count": 1, "place_Å": "-2.07 1.40 1.11", "from_the_nearest_atom_with_the_most_spin_Å": 2.66, "neighbours": "3 Zr at 2.05 to 2.13 Å", "spin_on_each_atom": {"HSE06": 0.02, "DD-PBE0": 0.02, "r²SCAN": 0.021, "PBEsol": 0.024}, "spin_in_its_sphere_in_HSE06": {"s": 0.002, "p": 0.013}, "isotropic_a_MHz": {"HSE06": -12.9, "DD-PBE0": -12.8, "r²SCAN": -14.6, "PBEsol": -12.2}, "core's_part_of_a_in_HSE06_MHz": 2.12, "axial_b_MHz": {"HSE06": -3.1, "DD-PBE0": -3.14, "r²SCAN": -3.38, "PBEsol": -3.44}, "principal_values_in_HSE06_MHz": [-19.1, -9.8, -9.74], "axis_of_b_in_HSE06": "0.84 -0.49 -0.23", "quadrupole_coupling_eQVzz/h_MHz": {"HSE06": -0.84, "DD-PBE0": -0.85, "r²SCAN": -0.93, "PBEsol": -0.94}, "η_in_HSE06": 0.55}, {"nucleus": "⁹¹Zr", "count": 1, "place_Å": "1.80 0.14 2.07", "from_the_nearest_atom_with_the_most_spin_Å": 2.24, "neighbours": "6 O at 2.05 to 2.28 Å and 1 N at 2.24 Å", "spin_on_each_atom": {"HSE06": -0.01, "DD-PBE0": -0.009, "r²SCAN": -0.01, "PBEsol": -0.006}, "spin_in_its_sphere_in_HSE06": {"s": -0.002, "p": -0.001, "d": -0.008}, "isotropic_a_MHz": {"HSE06": 6.39, "DD-PBE0": 5.8, "r²SCAN": 7.03, "PBEsol": 5.73}, "axial_b_MHz": {"HSE06": 0.61, "DD-PBE0": 0.59, "r²SCAN": 0.68, "PBEsol": 0.55}, "principal_values_in_HSE06_MHz": [7.61, 5.93, 5.63], "axis_of_b_in_HSE06": "0.28 -0.33 0.90", "quadrupole_coupling_eQVzz/h_MHz": {"HSE06": 29.3, "DD-PBE0": 29.2, "r²SCAN": 28.9, "PBEsol": 28.3}, "η_in_HSE06": 0.76}, {"nucleus": "¹⁷O", "count": 1, "place_Å": "0.53 1.61 2.69", "from_the_nearest_atom_with_the_most_spin_Å": 2.69, "neighbours": "3 Zr at 2.05 to 2.15 Å", "spin_on_each_atom": {"HSE06": 0.01, "DD-PBE0": 0.011, "r²SCAN": 0.012, "PBEsol": 0.014}, "spin_in_its_sphere_in_HSE06": {"p": 0.008}, "isotropic_a_MHz": {"HSE06": -2.92, "DD-PBE0": -2.89, "r²SCAN": -3.71, "PBEsol": -2.98}, "core's_part_of_a_in_HSE06_MHz": 1.4, "axial_b_MHz": {"HSE06": -2.0, "DD-PBE0": -2.04, "r²SCAN": -2.22, "PBEsol": -2.37}, "principal_values_in_HSE06_MHz": [-6.92, -1.1, -0.74], "axis_of_b_in_HSE06": "0.02 0.08 1.00", "quadrupole_coupling_eQVzz/h_MHz": {"HSE06": 0.88, "DD-PBE0": 0.85, "r²SCAN": 0.76, "PBEsol": 0.7}, "η_in_HSE06": 0.92}, {"nucleus": "⁹¹Zr", "count": 1, "place_Å": "-0.34 -2.54 -2.97", "from_the_nearest_atom_with_the_most_spin_Å": 4.4, "neighbours": "7 O at 2.04 to 2.33 Å", "spin_on_each_atom": {"HSE06": 0.003, "DD-PBE0": 0.004, "r²SCAN": 0.004, "PBEsol": 0.005}, "spin_in_its_sphere_in_HSE06": {"s": 0.001, "d": 0.002}, "isotropic_a_MHz": {"HSE06": -3.87, "DD-PBE0": -3.93, "r²SCAN": -4.12, "PBEsol": -4.82}, "axial_b_MHz": {"HSE06": -0.69, "DD-PBE0": -0.71, "r²SCAN": -0.77, "PBEsol": -0.94}, "principal_values_in_HSE06_MHz": [-5.24, -3.25, -3.11], "axis_of_b_in_HSE06": "0.29 0.28 0.92", "quadrupole_coupling_eQVzz/h_MHz": {"HSE06": -34.1, "DD-PBE0": -34.0, "r²SCAN": -33.6, "PBEsol": -33.2}, "η_in_HSE06": 0.43}], "agreement_between_methods": {"about": "Each is against HSE06. The overlap is 1 − Σ|s − s′|/Σ(|s| + |s′|) over all atoms, and is 1 where their spins are the same. The counts and the mean are over the shells above that have a principal value of 5 MHz or more in HSE06, and the mean is of the changes' sizes, in the principal value whose axis lies nearest to that of HSE06's largest. DD-PBE0 has nearly HSE06's share of exact exchange in this host, so their agreement is little test.", "DD-PBE0": {"overlap_of_the_atoms'_spins": 0.99, "shells_with_the_same_sign_of_a": "8 of 8", "same_strongest_shell": true, "mean_change_in_the_largest_principal_value_percent": 3}, "r²SCAN": {"overlap_of_the_atoms'_spins": 0.98, "shells_with_the_same_sign_of_a": "8 of 8", "same_strongest_shell": true, "mean_change_in_the_largest_principal_value_percent": 11}, "PBEsol": {"overlap_of_the_atoms'_spins": 0.93, "shells_with_the_same_sign_of_a": "8 of 8", "same_strongest_shell": true, "mean_change_in_the_largest_principal_value_percent": 13}}, "host_crystal": {"space_group": "P2_1/c", "primitive_cell_Å": ["5.1534 0.0000 -0.0098", "0.0000 5.2249 0.0000", "-0.8617 0.0000 5.2606"], "supercell_matrix": [[-1, -2, -1], [1, -2, 1], [-2, 1, 1]], "nearest_image_Å": 12.5}, "run_times": ["a rough start in PBEsol or PBEsol+U, an HSE06 relaxation, and the couplings in HSE06 and then in the three other methods, in VASP (144 atoms): 14,756 s on 16 vCPUs (AMD EPYC)."]}